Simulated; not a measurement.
{"material": "amorphous SiO₂/largely crystalline HfO₂ with an oxide layer of 75% Zr and 25% Pm", "family": "dipole layers between amorphous silica and largely crystalline hafnia", "design": {"dopant": "Zr", "codopant": "Pm", "share": 25}, "added_cations_1e14_per_cm2": {"Pm": 1.81, "Zr": 5.44}, "method": "Learned potentials made this structure. NEP89 quenched the two films, and PET-MAD relaxed them, and then, with every mass set to 25 u, melted the middle of the stack at 5000 K, held it at 3200 K for 4.5 ps, cooled it to 1400 K in 9 ps and then to 100 K, and relaxed it. r²SCAN in our DFT code at 500 eV (PAW, Γ point, dipole correction) then relaxed it for up to 12 steps, towards 0.12 eV/Å. Atoms tagged 0 stayed where the potentials put them, and those tagged 2 moved as one body. The undoped stacks' and crystalline oxides' values were calculated beforehand in our DFT code, with the same PAW files. A threshold shift is the vacuum step of a blank, which is the same stack with a layer of HfO₂, less this stack's. The learned potential is poor for open 4f shells, so it melted La in place of Pm, and only the DFT relaxation tells the two apart. There Pm is trivalent, with its 4f electrons held in the core, so their levels are left out of the gap.", "check_against_measurements": "This method missed its check: for six elements, differences between mean shifts were 0.32 V off, where 0.25 was allowed and predicting no change gives 0.44. That supports a large change's direction, and not its size. The other quantities are unchecked. No measured shift was compared for Pm. No measured shift was compared for Zr.", "limits": "There is no silicon channel, gate metal or fixed charge, and the layer was put at the interface by hand. The potentials have no explicit long-range electrostatics. PET-MAD's energies favour large dipoles more than r²SCAN's do, so it probably exaggerates differences between layers. The slab's free faces can set its gap. The melt's height is fixed by an assumed volume for each oxide, which the added thickness mostly repeats.", "note": "This is one small glass. Its step scatters from glass to glass by 0.6 to 1.2 V, depending on the layer, so only the mean of many is a prediction. A state's shares are as our DFT code divides it among the atoms, and another division would give other shares.", "caution": "Some of these results are doubtful; see the notes after them.", "zero_of_the_shifts": "The blank only adds HfO₂ to HfO₂, which should shift nothing, yet its vacuum step lies 0.26 ± 0.05 V from that of the stack with no layer, for an unknown cause. So the zero of these shifts is unsure by about that much, and those from the blank were mostly more negative than the measured ones. This layer's mean shift is negative from the blank and positive from the stack with no layer, so the calculation doesn't show which way it moves a threshold.", "threshold_shift_of_all_cells_V": {"mean": -0.224, "standard_error": 0.069, "cells": 126, "mean_from_the_stack_with_no_layer": 0.037}, "r2SCAN": {"vacuum_step_hafnia_less_silica_eV": -1.913, "slab_gap_eV": 4.197, "highest_filled_state_shares": {"O": 0.95, "Si": 0.02, "Hf": 0.0, "Zr": 0.01, "Pm": 0.01}, "lowest_empty_state_shares": {"O": 0.39, "Si": 0.0, "Hf": 0.6, "Zr": 0.01, "Pm": 0.0}, "threshold_shift_V": 1.366, "largest_force_left_eV_per_angstrom": 0.111, "dopants": {"Pm": {"effective_coordination_number": 5.62, "oxygen_bond_angstrom": 2.349, "share_of_its_oxygens_on_Si": 0.42, "share_of_its_oxygens_on_Hf": 0.17}, "Zr": {"effective_coordination_number": 5.16, "oxygen_bond_angstrom": 2.068, "share_of_its_oxygens_on_Si": 0.37, "share_of_its_oxygens_on_Hf": 0.56}}, "Si_O_Si_bridges": 42, "oxygens_on_one_Si": 12, "O_O_bonds": 0}, "structure_from_the_learned_potentials": {"cell_angstrom": [10.5, 10.5, 29.0], "elements": "O O Si Si O O O O O Si O O O Si Si Si O O Si O Si O O Si O Si O Si O O O O O O O Si Si O Si O Si Si Si O O O Si Si O Si O O O O Si O O Si O O O O O O Si O O O O O Si O Hf O O O O Hf Hf Hf O O O O O Hf O Hf O Hf O O O O Hf Hf O O Hf O O O Hf Hf Hf O O O O Hf O O Hf O O Hf Hf O O O O O O O O Hf O Hf O O O O Hf O O O Hf Hf O Hf O O Hf O Zr O Zr Zr Zr O Pm O O O O O Zr O O Pm O O O O Zr O O", "tags": "01011100010100111110101100111011011000000010000101000001101110110101001122121222111121212111222212121112122211222112112212211112111212212221121211111111111111111111111", "positions_angstrom": [[4.548, 9.423, 6.221], [9.948, 3.622, 9.18], [1.286, 8.733, 8.83], [0.686, 2.671, 9.611], [5.968, 2.069, 12.334], [2.992, 1.159, 10.611], [8.358, 1.677, 8.391], [8.595, 7.397, 7.684], [8.01, 4.345, 7.496], [4.989, 6.353, 10.111], [7.079, 8.586, 5.731], [0.31, 1.852, 10.926], [4.397, 6.359, 8.608], [4.321, 5.8, 7.111], [2.936, 3.551, 14.989], [2.831, 10.17, 11.223], [9.081, 8.685, 10.003], [7.565, 5.574, 12.316], [7.639, 5.198, 10.738], [0.946, 1.65, 8.373], [9.352, 7.312, 9.149], [2.76, 8.645, 8.142], [6.227, 1.302, 9.763], [6.1, 2.522, 10.824], [8.089, 6.135, 5.505], [7.242, 4.876, 6.152], [5.112, 5.53, 13.864], [3.42, 2.474, 9.769], [10.083, 4.76, 17.486], [6.336, 0.711, 5.249], [3.474, 2.005, 14.786], [4.125, 5.756, 11.371], [6.229, 2.314, 7.288], [7.082, 9.715, 11.332], [2.93, 4.321, 13.566], [0.662, 1.818, 6.762], [0.393, 9.435, 6.155], [3.767, 2.085, 8.223], [6.037, 2.273, 5.691], [2.039, 2.406, 6.186], [8.977, 3.139, 7.96], [6.831, 1.205, 8.289], [10.15, 1.421, 12.312], [0.237, 0.528, 5.856], [6.647, 10.227, 7.668], [4.456, 2.57, 5.55], [3.451, 2.866, 6.805], [8.615, 9.223, 11.476], [1.895, 8.942, 5.713], [3.738, 5.708, 12.976], [9.952, 2.892, 6.677], [6.951, 3.549, 5.179], [3.434, 4.455, 7.088], [9.718, 8.455, 5.562], [8.378, 7.651, 6.097], [4.7, 3.249, 10.364], [2.098, 3.442, 9.83], [3.227, 8.516, 6.568], [9.523, 10.459, 12.065], [2.767, 6.923, 13.283], [1.482, 3.318, 15.698], [3.613, 6.975, 6.241], [6.348, 5.553, 9.876], [5.454, 7.858, 10.392], [6.135, 9.835, 6.17], [8.87, 6.007, 10.012], [0.512, 7.299, 9.006], [8.828, 8.014, 12.521], [0.296, 9.447, 7.768], [5.799, 5.492, 6.545], [5.704, 8.886, 11.608], [1.73, 9.364, 10.285], [1.326, 0.21, 22.291], [5.161, 8.964, 21.812], [6.252, 7.344, 20.137], [10.458, 0.213, 23.764], [1.03, 7.248, 20.19], [9.163, 1.959, 23.391], [1.326, 7.21, 22.29], [9.163, 8.958, 23.394], [3.628, 1.841, 17.696], [3.906, 0.319, 19.785], [1.197, 0.163, 20.11], [6.264, 9.341, 18.02], [5.206, 7.212, 23.77], [5.094, 8.905, 16.439], [8.018, 0.209, 23.82], [6.642, 5.424, 19.656], [2.438, 1.96, 22.008], [10.482, 5.615, 19.349], [3.658, 4.244, 16.299], [1.08, 7.256, 16.004], [10.459, 7.212, 23.765], [8.018, 3.71, 23.818], [3.911, 8.958, 23.395], [6.575, 7.21, 22.296], [5.987, 3.325, 15.628], [10.411, 5.465, 21.807], [2.549, 0.135, 18.291], [7.686, 1.96, 22.008], [3.201, 10.092, 16.258], [9.159, 0.06, 19.752], [5.031, 1.734, 16.195], [1.326, 3.71, 22.291], [5.205, 9.128, 19.737], [8.018, 7.209, 23.821], [5.207, 0.211, 23.769], [7.687, 5.461, 22.007], [3.607, 3.578, 19.487], [4.939, 2.12, 19.633], [7.689, 8.959, 22.008], [5.207, 3.711, 23.77], [3.91, 5.459, 23.396], [0.574, 9.699, 15.114], [8.525, 5.124, 19.447], [3.911, 1.958, 23.397], [7.677, 0.452, 18.394], [1.912, 5.576, 18.304], [10.412, 8.964, 21.808], [5.16, 5.464, 21.813], [3.712, 8.684, 18.426], [10.458, 3.711, 23.763], [2.766, 3.71, 23.818], [1.147, 9.121, 17.987], [6.249, 7.56, 15.596], [10.36, 1.818, 19.646], [6.336, 3.556, 20.22], [6.576, 0.209, 22.297], [6.443, 0.24, 20.167], [8.766, 2.322, 18.469], [0.78, 3.707, 19.89], [2.766, 0.209, 23.819], [2.328, 7.311, 17.463], [10.411, 1.964, 21.806], [2.44, 8.96, 22.004], [1.187, 1.766, 18.128], [9.162, 5.459, 23.393], [6.574, 3.71, 22.296], [5.16, 1.965, 21.812], [2.301, 3.562, 18.039], [5.794, 0.064, 15.582], [2.765, 7.209, 23.818], [10.461, 8.935, 19.688], [2.438, 5.46, 22.006], [9.922, 8.561, 16.497], [0.778, 1.626, 13.536], [7.444, 7.066, 13.878], [5.496, 5.545, 15.897], [8.345, 4.016, 17.235], [9.647, 7.545, 18.456], [7.121, 3.514, 13.601], [8.81, 10.102, 17.062], [6.16, 1.804, 17.979], [4.363, 9.768, 11.499], [7.44, 3.536, 10.733], [7.438, 5.386, 15.185], [2.05, 0.264, 14.525], [2.201, 9.997, 12.731], [10.359, 5.221, 13.738], [0.585, 7.399, 13.577], [6.453, 5.11, 17.739], [9.169, 2.565, 12.878], [9.016, 7.676, 15.044], [5.948, 8.143, 13.008], [10.384, 3.461, 14.413], [4.014, 7.005, 16.489], [8.836, 3.061, 15.567]]}, "structure_after_r2SCAN": {"cell_angstrom": [10.5, 10.5, 29.0], "elements": "O O Si Si O O O O O Si O O O Si Si Si O O Si O Si O O Si O Si O Si O O O O O O O Si Si O Si O Si Si Si O O O Si Si O Si O O O O Si O O Si O O O O O O Si O O O O O Si O Hf O O O O Hf Hf Hf O O O O O Hf O Hf O Hf O O O O Hf Hf O O Hf O O O Hf Hf Hf O O O O Hf O O Hf O O Hf Hf O O O O O O O O Hf O Hf O O O O Hf O O O Hf Hf O Hf O O Hf O Zr O Zr Zr Zr O Pm O O O O O Zr O O Pm O O O O Zr O O", "tags": "01011100010100111110101100111011011000000010000101000001101110110101001122121222111121212111222212121112122211222112112212211112111212212221121211111111111111111111111", "positions_angstrom": [[4.548, 9.423, 6.221], [9.95, 3.654, 9.16], [1.286, 8.733, 8.83], [0.691, 2.707, 9.582], [5.946, 2.145, 12.345], [2.983, 1.215, 10.598], [8.358, 1.677, 8.391], [8.595, 7.397, 7.684], [8.01, 4.345, 7.496], [5.013, 6.39, 10.075], [7.079, 8.586, 5.731], [0.295, 1.918, 10.906], [4.397, 6.359, 8.608], [4.321, 5.8, 7.111], [2.785, 3.697, 14.839], [2.83, 10.211, 11.152], [9.087, 8.711, 9.973], [7.5, 5.594, 12.292], [7.627, 5.202, 10.711], [0.946, 1.65, 8.373], [9.352, 7.324, 9.139], [2.76, 8.645, 8.142], [6.217, 1.33, 9.762], [6.086, 2.552, 10.82], [8.089, 6.135, 5.505], [7.242, 4.876, 6.152], [5.006, 5.658, 13.738], [3.418, 2.52, 9.752], [9.894, 4.983, 17.246], [6.336, 0.711, 5.249], [3.28, 2.143, 14.655], [4.047, 5.88, 11.282], [6.229, 2.314, 7.288], [7.094, 9.792, 11.275], [2.812, 4.44, 13.408], [0.662, 1.818, 6.762], [0.393, 9.435, 6.155], [3.767, 2.085, 8.223], [6.037, 2.273, 5.691], [2.039, 2.406, 6.186], [8.977, 3.139, 7.96], [6.831, 1.205, 8.289], [10.065, 1.508, 12.255], [0.237, 0.528, 5.856], [6.647, 10.227, 7.668], [4.456, 2.57, 5.55], [3.451, 2.866, 6.805], [8.616, 9.276, 11.428], [1.895, 8.942, 5.713], [3.619, 5.836, 12.861], [9.952, 2.892, 6.677], [6.951, 3.549, 5.179], [3.434, 4.455, 7.088], [9.718, 8.455, 5.562], [8.378, 7.651, 6.097], [4.695, 3.29, 10.357], [2.098, 3.487, 9.796], [3.227, 8.516, 6.568], [9.498, 10.523, 12.022], [2.617, 7.022, 13.184], [1.34, 3.514, 15.588], [3.613, 6.975, 6.241], [6.325, 5.512, 9.858], [5.608, 7.857, 10.323], [6.135, 9.835, 6.17], [8.852, 6.03, 10.013], [0.512, 7.299, 9.006], [8.813, 8.064, 12.478], [0.296, 9.447, 7.768], [5.799, 5.492, 6.545], [5.726, 8.941, 11.507], [1.7, 9.41, 10.261], [1.093, 0.421, 22.091], [4.928, 9.175, 21.612], [6.048, 7.545, 19.948], [10.224, 0.425, 23.564], [0.828, 7.45, 19.986], [8.93, 2.171, 23.191], [1.092, 7.421, 22.09], [8.93, 9.169, 23.194], [3.439, 2.022, 17.497], [3.729, 0.525, 19.609], [1.001, 0.366, 19.919], [6.09, 9.532, 17.828], [4.973, 7.424, 23.57], [4.971, 9.038, 16.245], [7.785, 0.421, 23.619], [6.438, 5.623, 19.479], [2.205, 2.171, 21.807], [10.274, 5.829, 19.106], [3.505, 4.424, 16.131], [0.928, 7.428, 15.871], [10.225, 7.424, 23.564], [7.784, 3.922, 23.618], [3.677, 9.17, 23.195], [6.341, 7.421, 22.096], [5.795, 3.448, 15.405], [10.178, 5.677, 21.607], [2.374, 0.337, 18.134], [7.453, 2.171, 21.808], [3.041, 10.225, 16.128], [8.971, 0.26, 19.53], [4.869, 1.862, 16.0], [1.092, 3.921, 22.09], [5.031, 9.333, 19.543], [7.784, 7.42, 23.621], [4.973, 0.423, 23.568], [7.454, 5.672, 21.807], [3.405, 3.765, 19.296], [4.748, 2.323, 19.426], [7.455, 9.17, 21.808], [4.973, 3.923, 23.57], [3.677, 5.67, 23.196], [0.414, 9.788, 14.888], [8.314, 5.347, 19.195], [3.678, 2.17, 23.197], [7.506, 0.676, 18.184], [1.725, 5.762, 18.114], [10.178, 9.175, 21.607], [4.927, 5.676, 21.613], [3.516, 8.859, 18.307], [10.224, 3.922, 23.562], [2.532, 3.922, 23.618], [0.955, 9.337, 17.796], [6.123, 7.653, 15.482], [10.144, 2.043, 19.427], [6.134, 3.756, 20.03], [6.342, 0.42, 22.096], [6.258, 0.455, 19.969], [8.566, 2.532, 18.263], [0.552, 3.919, 19.681], [2.533, 0.421, 23.619], [2.168, 7.512, 17.322], [10.178, 2.176, 21.605], [2.206, 9.171, 21.804], [0.993, 1.955, 17.937], [8.929, 5.671, 23.192], [6.341, 3.922, 22.096], [4.926, 2.176, 21.612], [2.103, 3.754, 17.839], [5.605, 0.187, 15.357], [2.532, 7.421, 23.617], [10.273, 9.149, 19.499], [2.205, 5.671, 21.806], [9.757, 8.809, 16.332], [0.671, 1.74, 13.488], [7.379, 7.126, 13.8], [5.287, 5.686, 15.76], [8.122, 4.305, 16.971], [9.45, 7.775, 18.265], [7.068, 3.624, 13.526], [8.601, 10.336, 16.815], [5.961, 1.978, 17.777], [4.351, 9.746, 11.325], [7.444, 3.545, 10.722], [7.336, 5.466, 15.198], [1.939, 0.365, 14.403], [2.239, 10.081, 12.668], [10.186, 5.351, 13.663], [0.463, 7.464, 13.604], [6.17, 5.237, 17.594], [9.057, 2.649, 12.789], [8.881, 7.762, 14.988], [5.929, 8.24, 12.935], [10.241, 3.583, 14.318], [3.842, 7.171, 16.341], [8.654, 3.175, 15.407]]}, "notes_on_the_results": {"known_limit": "Where our DFT code holds a lanthanide's 4f shell in the core, it uses pslibrary's PAW files with an added f projector. That projector was set by agreement with VASP, so a repeat in VASP isn't wholly independent. "}, "run_times": ["melt and quench of 2 cells with the learned potential PET-MAD, 64 runs (167 atoms): 2,367 to 5,759 s each on 4 vCPUs (AMD EPYC, Intel Xeon).", "r²SCAN relaxation in our DFT code, 127 runs (167 atoms): 127 to 958 s each on 16 vCPUs (AMD EPYC, Intel Xeon).", "HSE06 single point in our DFT code, 4 runs (167 atoms): 510 to 1,216 s each on 16 vCPUs (AMD EPYC, Intel Xeon)."]}